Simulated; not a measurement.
{"formula": "Y4Co3Cu", "space_group": "Pmm2", "property": "Bader charges", "method": {"name": "r²SCAN, with Bader's analysis of the density", "program": "our DFT code", "known_error": "In our tests on over 100 crystals, our DFT code's and VASP's mean charges of an element differed by 0.01 e in the median, and by about 0.3 e at most, in perchlorates, where our DFT code's match a calculation with all the electrons."}, "notes": ["A Bader charge is not an oxidation state: in a salt it's usually smaller, and in an alloy it also counts how the atoms share the space.", "Our own script averages the atoms' charges, and gives any maximum of the density on a bond between two like atoms of a non-metal or metalloid to those atoms.", "Electrons between the atoms, as in an electride, count as an atom's unless the density has a maximum there.", "The remaining notes are on the crystal's structure and ground state.", "r²SCAN puts the magnetic metals Cr, Fe and Co too low in energy beside many of their compounds, so one that has been made can seem unstable, most of all where that element is among its competing phases.", "r²SCAN can give a metal moments that are too large, or that the real one lacks, and can choose the wrong order."], "caution": "The crystal's structure or ground state is in some doubt; see the notes after the results.", "values": {"mean_charges_e": {"Y": 1.48, "Co": -1.48, "Cu": -1.47}, "mean_basin_volumes_Å3": {"Y": 17.7, "Co": 24.4, "Cu": 24.4}}, "structure": {"cell": {"a": 3.92, "b": 4.054, "c": 10.605}, "sites": [["Y", "1a", 0, 0, 0], ["Y", "1b", 0, 0.5, 0.4975], ["Y", "1c", 0.5, 0, 0.2858], ["Y", "1d", 0.5, 0.5, 0.7797], ["Co", "1a", 0, 0, 0.6945], ["Co", "1b", 0, 0.5, 0.208], ["Co", "1c", 0.5, 0, 0.59], ["Cu", "1d", 0.5, 0.5, 0.0742]], "relaxed_in": "r²SCAN", "starting_structure": "a calculated one from the Alexandria database"}, "ground_state": {"method": "r²SCAN", "program": "our DFT code", "energy_above_hull_meV_per_atom": 54, "magnetic_order": "antiferromagnetic"}, "notes_on_the_results": {"notes": ["The remaining notes are on the crystal's structure and ground state.", "In its magnetic order, a distortion shifts atoms by up to 0.03 Å, which is averaged out in the structure that is given."]}, "run_times": {"this_property": ["Our DFT code, r²SCAN single point with Bader charges (16 atoms, 270 k-points, spin-polarised): 1.9 min on 16 vCPUs (AMD EPYC)."]}}